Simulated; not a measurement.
{"formula": "Ni", "space_group": "P6_3/mmc", "property": "Bader charges", "method": {"name": "r²SCAN, with Bader's analysis of the density", "program": "our DFT code", "known_error": "In our tests on over 100 crystals, our DFT code's and VASP's mean charges of an element differed by 0.01 e in the median, and by about 0.3 e at most, in perchlorates, where our DFT code's match a calculation with all the electrons."}, "notes": ["A Bader charge is not an oxidation state: in a salt it's usually smaller, and in an alloy it also counts how the atoms share the space.", "Our own script averages the atoms' charges, and gives any maximum of the density on a bond between two like atoms of a non-metal or metalloid to those atoms.", "Electrons between the atoms, as in an electride, count as an atom's unless the density has a maximum there.", "The remaining notes are on the crystal's structure and ground state.", "A crystal with this formula and space group has been made, but this one began from another, predicted structure, and needn't have the same arrangement of atoms.", "r²SCAN can give a metal moments that are too large, or that the real one lacks, and can choose the wrong order."], "caution": "The crystal's structure or ground state is in some doubt; see the notes after the results.", "values": {"mean_charges_e": {"Ni": 0.0}, "mean_basin_volumes_Å3": {"Ni": 10.6}}, "structure": {"cell": {"a": 2.458, "c": 8.069}, "sites": [["Ni", "2a", 0, 0, 0], ["Ni", "2c", "1/3", "2/3", 0.25]], "relaxed_in": "r²SCAN", "starting_structure": "a calculated one from the Alexandria database"}, "ground_state": {"method": "r²SCAN", "program": "our DFT code", "energy_above_hull_meV_per_atom": 17, "magnetic_order": "ferromagnetic"}, "notes_on_the_results": {"notes": ["The remaining notes are on the crystal's structure and ground state.", "Another structure of this formula, a measured one (COD 9013024) in space group Fm-3m, lies 17 meV per atom below the crystal."]}, "run_times": {"this_property": ["Our DFT code, r²SCAN single point with Bader charges (4 atoms, 6,561 k-points, spin-polarised): 95 s on 4 vCPUs (AMD EPYC)."]}}